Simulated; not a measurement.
{"formula": "MgHg2Te3", "space_group": "Cmc2_1", "property": "electronic permittivity and Born charges", "method": {"name": "HSE06 perturbation theory, with the ions held, on the structure from r²SCAN+rVV10", "program": "dft", "known_error": "In our tests of HSE06 on 19 crystals without moments, the electronic permittivity was typically 2% from the measured one, and at worst 35% too low."}, "notes": ["The structure's stability wasn't tested in HSE06.", "The values leave out spin–orbit coupling.", "The remaining notes are on the crystal's structure and ground state.", "Without spin–orbit coupling, a narrow gap in r²SCAN+rVV10 of a compound of Sb, Te, Hg or Tl can be too wide as well as too narrow.", "With spin–orbit coupling a gap in r²SCAN+rVV10 is usually too narrow, so it needn't be nearer the real one than the gap without."], "caution": "Some of these results are doubtful; see the notes after them.", "values": {"electronic_permittivity": null, "refractive_index": null, "principal_refractive_indices": null, "birefringence": null, "reflectance_below_the_gap": null, "electronic_polarisability_Å3_per_formula_unit": null, "electronic_permittivity_tensor": null, "born_charges_e": null}, "structure": {"cell": {"a": 13.738, "b": 7.936, "c": 7.547}, "sites": [["Mg", "4a", 0, 0.1654, 0], ["Hg", "8b", 0.167, 0.3314, 0.4991], ["Te", "4a", 0, 0.1616, 0.3684], ["Te", "8b", 0.1642, 0.3326, 0.8743]], "relaxed_in": "r²SCAN+rVV10", "starting_structure": "a calculated one from the Open Quantum Materials Database"}, "ground_state": {"method": "r²SCAN+rVV10", "program": "dft", "energy_above_hull_meV_per_atom": 18, "magnetic_order": "none"}, "notes_on_the_results": {"notes": ["Those differ slightly, which adds to the error of any difference between the runs, and can by itself fail a check.", "The numbers that follow are only as calculated, and are too unsure to count as results. The response to a field didn't converge with the k-points of our usual mesh, and no finer one was run.", "Electronic permittivity ε∞, with the ions held: 7.64 along a, 7.69 along b and 7.97 along c, with a mean of 7.76. Well below the gap and above the vibrations, the mean gives a refractive index of 2.786, and the birefringence is 0.059.", "Born charges in e, as means over directions: Mg +1.95, Hg +2.65, Te1 −2.42, Te2 −2.42.", "Where the gap without exact exchange is narrow or closed, as it is here, HSE06's electronic permittivity can be far off."]}, "run_times": {"this_property": ["HSE06 single point (12 atoms, 3×3×3 k-mesh): 65 s on 16 vCPUs (Intel Xeon).", "HSE06 DFPT permittivity and Born charges with their ground state (12 atoms, 3×3×3 k-mesh): 22 min on 32 vCPUs (Intel Xeon).", "r²SCAN DFPT permittivity and Born charges with their ground state (12 atoms, 3×3×3 k-mesh): 2.8 min on 16 vCPUs (Intel Xeon).", "r²SCAN DFPT permittivity and Born charges with their ground state (12 atoms, 90 k-points, further k-points of its own for the field's response): 1.9 min on 16 vCPUs (AMD EPYC).", "Together these used 14 vCPU-hours."]}}